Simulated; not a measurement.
{"formula": "CoCuSn4", "space_group": "P4/mmm", "property": "magnetic moments under pressure", "method": {"name": "r²SCAN, from cells of slightly less and more volume with the shape and atoms relaxed, at 0 K", "program": "dft", "known_error": "In our tests of r²SCAN on three strongly magnetic metals, the net moment's fall with pressure was within 12% of the measured one in two of them, but three times too small in YFe₂, and in 29 crystals whose d ln m/d ln V was 1 or more, another meta-GGA found no magnetic order in half, and typically differed by a factor of two in the rest."}, "notes": ["The values leave out spin–orbit coupling.", "The remaining notes are on the crystal's structure and ground state.", "r²SCAN puts the magnetic metals Cr, Fe and Co too low in energy beside many of their compounds, so one that has been made can seem unstable, most of all where that element is among its competing phases. r²SCAN puts grey tin, the reference for Sn, about 0.1 eV per atom too far below white tin, the metal (against the real difference in Mehl et al., arXiv:2010.07168). So a metal's formation energy can be about 0.1 eV too high for each Sn atom, as our fit to measured intermetallics also finds, with a wide scatter. That changes its energy above the hull only where elemental Sn is a competing phase."], "caution": "The crystal's structure or ground state is in some doubt; see the notes after the results.", "structure": {"cell": {"a": 4.442, "c": 6.283}, "sites": [["Co", "1a", 0, 0, 0], ["Cu", "1d", 0.5, 0.5, 0.5], ["Sn", "4i", 0, 0.5, 0.2434]], "relaxed_in": "r²SCAN", "starting_structure": "a calculated one from the Alexandria database"}, "values": {"log_moment_slope_with_log_volume": 6.63, "hydrostatic_bulk_modulus_GPa": 79.1}, "ground_state": {"method": "r²SCAN", "program": "dft", "energy_above_hull_meV_per_atom": 68, "magnetic_order": "antiferromagnetic"}, "notes_on_the_results": {"notes": ["With 2% less and more volume (steps of 0.02 in ln V), and the shape and atoms relaxed, in the same magnetic order, the pressure changes by +1.67 and −1.49 GPa, which is a bulk modulus of 79.1 GPa. Each 1% of volume changes a by 0.32% and c by 0.35%.", "The integral of the spin density's size, which is 0.19 μB per atom, changes by −13.63% when squeezed and by +12.87% when stretched, so d ln m/d ln V is 6.63.", "The remaining notes are on the crystal's structure and ground state.", "DFT often gives a metal weak moments that the real one lacks, so this one's may not be real."]}, "run_times": {"this_property": ["r²SCAN relaxation in a fixed cell, 5 runs (12 atoms, 360 k-points, spin-polarised): from 20 s (1 step) to 36 s (3 steps) on 16 vCPUs (AMD EPYC), summing to 2.5 min."]}}